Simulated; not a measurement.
{"formula": "Cs3PrTm2Se6", "space_group": "C2/m", "property": "effective masses", "method": {"name": "r²SCAN+rVV10 without spin–orbit coupling or phonons, as the bare bands' conductivity masses, averaged over each edge's carriers at 300 K", "program": "Our DFT code and BoltzTraP2 26.3.1", "known_error": "We have no test with 4f electrons in the core, and in our tests against HSE06 with spin–orbit coupling, r²SCAN's mean masses were 8% off for the electrons of 12 semiconductors and 13% off for the holes of nine, which were mostly too light."}, "notes": ["A carrier's mass is the harmonic mean over directions.", "The distance to the next band is the least at one k-point, among the states within 0.1 eV of the edge.", "Real 4f levels, which are left out, can lie within the gap, and then take the place of a band edge.", "Coordinates of k are in the reciprocal axes of the conventional cell.", "The remaining notes are on the crystal's structure and ground state.", "Pr and Tm are calculated as trivalent, with their 4f electrons held in the core, so those moments and levels are left out. Their PAW files are pslibrary's, regenerated with an added f projector that was set by agreement with VASP.", "Tm's empty 4f level may really lie below the conduction band, and narrow the gap.", "The gap in r²SCAN+rVV10 is usually too narrow, unless a real 4f level lies inside it."], "values": {"electron_mass_mₑ": 0.48, "electron_masses_by_direction_mₑ": {"at 2° from the normal to the ab plane": 0.57, "across that direction": 0.44}, "electron_density_of_states_mass_mₑ": 1.2, "effective_density_of_conduction_states_at_300_K_per_cm3": 3.2e+19, "conduction_bottom_at": "zone-boundary point k = (0, 1, 0)", "distance_to_the_next_conduction_band_eV": 0.49, "hole_mass_mₑ": 0.78, "hole_masses_by_direction_mₑ": {"along a": 0.55, "along b": 0.56, "normal to the ab plane": 4.0}, "hole_density_of_states_mass_mₑ": 1.5, "effective_density_of_valence_states_at_300_K_per_cm3": 4.4e+19, "valence_top_at": "Γ", "distance_to_the_next_valence_band_eV": 0.0}, "structure": {"cell": {"a": 7.323, "b": 12.684, "c": 8.669, "beta": 106.37}, "sites": [["Cs", "2a", 0, 0, 0], ["Cs", "4g", 0, 0.3369, 0], ["Pr", "2d", 0, 0.5, 0.5], ["Tm", "4h", 0, 0.1669, 0.5], ["Se", "4i", 0.2149, 0, 0.6861], ["Se", "8j", 0.2362, 0.3264, 0.6877]], "relaxed_in": "r²SCAN+rVV10", "starting_structure": "a calculated one from the Alexandria database"}, "ground_state": {"method": "r²SCAN+rVV10", "program": "our DFT code", "energy_above_hull_meV_per_atom": 8, "magnetic_order_without_4f_moments": "none"}, "notes_on_the_results": {"notes": ["Two bands meet at the valence top, to within 5 meV."]}, "run_times": {"this_property": ["Our DFT code, r²SCAN+rVV10 single point with band energies, 6 runs (12 atoms, 24 k-points): from 11 s (bands at 60 k-points) to 64 s (bands at 320 k-points) on 16 vCPUs, summing to 4.0 min.", "BoltzTraP2, band interpolation and Boltzmann transport (12 atoms, 6 bands, 623 irreducible k-points): 28 s on 4 vCPUs (AMD EPYC).", "Together these used 66 vCPU-minutes."]}}